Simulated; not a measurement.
{"formula": "BaGa2SiSe6", "space_group": "P1", "property": "Pockels effect", "method": {"name": "r²SCAN perturbation theory for χ⁽²⁾, the Raman tensors and the Born charges, and r²SCAN+rVV10 finite displacements for the vibrations at Γ, in a clamped cell at 0 K and at low optical frequency", "program": "The DFT code, with our own scripts for combining those by Veithen, Gonze and Ghosez's formula", "known_error": "In our tests on ten bulk crystals with gaps over 1.5 eV in r²SCAN, a main entry was typically 16% from the measured one and 0.6 to 1.3 times it, but three or four times off against films of AlN and GaN, and other entries were rougher."}, "notes": ["r is in Voigt's notation, with x along a and y in the plane of a and b. Symmetry gives the entries that aren't listed, and all change sign in the inverted crystal.", "Each largest value is over all polarisations of the light and directions of the field. The field's sense, which isn't given, is the one that makes r positive, and its parts' signs follow that.", "A field E changes the refractive index n by −n³rE/2.", "The electrons' and the ions' parts are given for the six largest entries only.", "The remaining notes are on the crystal's structure and ground state.", "The gap in r²SCAN+rVV10 is typically 20 to 30% too narrow, by our tests."], "structure": {"cell": {"a": 6.411, "b": 6.518, "c": 6.644, "alpha": 98.99, "beta": 103.7, "gamma": 98.1}, "sites": [["Ba", "1a", 0, 0, 0], ["Ga", "1a", 0.5352, 0.395, 0.8318], ["Ga", "1a", 0.7988, 0.5354, 0.423], ["Si", "1a", 0.3809, 0.8255, 0.5637], ["Se", "1a", 0.1252, 0.5983, 0.2958], ["Se", "1a", 0.244, 0.131, 0.5821], ["Se", "1a", 0.4367, 0.7412, 0.8892], ["Se", "1a", 0.5724, 0.2576, 0.1487], ["Se", "1a", 0.6999, 0.8804, 0.4719], ["Se", "1a", 0.8844, 0.4487, 0.7651]], "relaxed_in": "r²SCAN+rVV10", "starting_structure": "a calculated one from the Materials Project"}, "values": {"largest_r_pm_per_V": 4.78, "largest_n3r_pm_per_V": 73.2, "largest_n3r_over_the_permittivity_along_the_field_pm_per_V": 6.15, "of_the_largest_r": {"light_polarised": "at θ = 26° from z and φ = −94° from x", "field": "at θ = 19° from z and φ = −100° from x", "electrons_part_pm_per_V": 3.34, "ions_part_pm_per_V": 1.44, "clamped_permittivity_along_the_field": 11.7, "vibrations_that_give_most": [{"frequency_cm-1": 92, "part_pm_per_V": 0.77, "kinetic_energy": "84% on Se"}, {"frequency_cm-1": 253, "part_pm_per_V": -0.5, "kinetic_energy": "56% on Ga and 44% on Se"}]}, "of_the_largest_n3r": {"light_polarised": "at θ = 81° from z and φ = 119° from x", "field": "at θ = 83° from z and φ = 119° from x", "refractive_index": 2.497, "r_pm_per_V": 4.7, "electrons_part_pm_per_V": 3.22, "ions_part_pm_per_V": 1.48, "vibrations_that_give_most": [{"frequency_cm-1": 92, "part_pm_per_V": 0.8, "kinetic_energy": "84% on Se"}, {"frequency_cm-1": 236, "part_pm_per_V": -0.35, "kinetic_energy": "55% on Se and 45% on Ga"}]}, "r_pm_per_V": {"r33": -3.32, "r11": -3.18, "r22": -2.39, "r12": -2.28, "r43": 2.06, "r61": -1.98, "r21": 1.82, "r62": 1.79, "r32": 1.56, "r23": -1.0, "r42": -0.96, "r51": 0.77, "r31": 0.5, "r41": 0.47, "r52": 0.37, "r63": 0.35, "r53": 0.32, "r13": 0.21}, "electrons_parts_pm_per_V": {"r33": -1.76, "r11": -2.58, "r22": -1.48, "r12": -1.61, "r43": 1.82, "r61": -1.52}, "ions_parts_pm_per_V": {"r33": -1.56, "r11": -0.6, "r22": -0.91, "r12": -0.67, "r43": 0.25, "r61": -0.46}, "refractive_indices_for_light_polarised": {"at θ = 52° from z and φ = −163° from x": 2.463, "at θ = 61° from z and φ = −47° from x": 2.468, "at θ = 51° from z and φ = 69° from x": 2.554}}, "ground_state": {"method": "r²SCAN+rVV10", "program": "dft", "energy_above_hull_meV_per_atom": 0, "magnetic_order": "none"}, "notes_on_the_results": {"notes": ["The electrons' response keeps r²SCAN's own gap, which is about 2.6 eV on its k-mesh, though a mesh can miss the band edges. The cell is clamped, as above its acoustic resonances, so the part that a piezoelectric strain adds is left out.", "The ratio of n³r to the clamped permittivity along the field is largest for about the same light and field as r."]}, "run_times": {"this_property": ["r²SCAN DFPT Raman tensors and χ⁽²⁾ with their ground state (10 atoms, 4×4×4 k-mesh, further k-points of its own for the field's response): 11 min on 16 vCPUs (AMD EPYC).", "r²SCAN+rVV10 finite-difference Γ-point phonons with their ground state (10 atoms, 60 k-points): 4.6 min on 16 vCPUs (AMD EPYC).", "r²SCAN DFPT permittivity and Born charges with their ground state (10 atoms, 60 k-points, further k-points of its own for the field's response): 48 s on 16 vCPUs (AMD EPYC).", "Together these used 4.3 vCPU-hours."]}}